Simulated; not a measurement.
{"formula": "FeP4O11", "space_group": "P-1", "property": "electronic permittivity and Born charges", "method": {"name": "HSE06 perturbation theory, with the ions held, on the structure from r²SCAN+U (U = 2.5 eV on Fe), in its magnetic order", "program": "dft", "known_error": "In our tests of HSE06 on 15 magnetic insulators, beside four in which it gave no value or didn't finish, the electronic permittivity was typically 6% from the measured one, and no crystal's mean error was much over 10%, except in two compounds of Eu, whose values were 20 and 51% too high."}, "notes": ["The indices and the reflectance, at normal incidence, hold well below the gap and above the vibrations, and the polarisability is by Clausius and Mossotti's relation. A single permittivity is a mean over directions, and the single index and the reflectance follow from the mean electronic permittivity. The principal indices are listed lowest first, and the birefringence is their spread.", "Tensors have x along a and y in the plane of a and b, and a Born tensor is that of the atom at its site's listed position, with a row for each direction of the field. An element's sites are numbered in the structure's order.", "The structure's stability wasn't tested in HSE06.", "The remaining notes are on the crystal's structure and ground state.", "In our tests on oxides, the gap in r²SCAN with a U missed measured ones by 0.5 eV on average, and was about as often too wide as too narrow.", "r²SCAN+U can choose the wrong magnetic order, or give one to a crystal that really has none."], "caution": "The crystal's structure or ground state is in some doubt; see the notes after the results.", "structure": {"cell": {"a": 9.208, "b": 9.269, "c": 10.697, "alpha": 108.88, "beta": 107.73, "gamma": 91.01}, "sites": [["Fe", "2i", 0.2272, 0.2689, 0.0017], ["Fe", "2i", 0.2561, 0.7814, 0.5197], ["P", "2i", 0.09, 0.4466, 0.2527], ["P", "2i", 0.098, 0.2272, 0.4099], ["P", "2i", 0.0976, 0.904, 0.2595], ["P", "2i", 0.2369, 0.5759, 0.8855], ["P", "2i", 0.2641, 0.9126, 0.0569], ["P", "2i", 0.4148, 0.1122, 0.7866], ["P", "2i", 0.4313, 0.25, 0.5727], ["P", "2i", 0.4404, 0.5874, 0.7238], ["O", "2i", 0.0304, 0.7621, 0.5367], ["O", "2i", 0.0543, 0.1888, 0.8026], ["O", "2i", 0.0807, 0.3336, 0.1146], ["O", "2i", 0.0853, 0.0851, 0.2765], ["O", "2i", 0.0873, 0.5315, 0.7535], ["O", "2i", 0.1396, 0.3661, 0.3707], ["O", "2i", 0.1818, 0.8566, 0.1426], ["O", "2i", 0.1864, 0.5963, 0.3162], ["O", "2i", 0.1985, 0.0301, 0.0016], ["O", "2i", 0.2078, 0.9095, 0.3948], ["O", "2i", 0.2376, 0.512, 0.9936], ["O", "2i", 0.2497, 0.2282, 0.5309], ["O", "2i", 0.2642, 0.7587, 0.9358], ["O", "2i", 0.2933, 0.9855, 0.6917], ["O", "2i", 0.3149, 0.64, 0.6314], ["O", "2i", 0.3669, 0.5258, 0.8207], ["O", "2i", 0.3907, 0.2357, 0.9045], ["O", "2i", 0.412, 0.3155, 0.1913], ["O", "2i", 0.4358, 0.9638, 0.1511], ["O", "2i", 0.4789, 0.4272, 0.6311], ["O", "2i", 0.4846, 0.1964, 0.7014], ["O", "2i", 0.4941, 0.1761, 0.461]], "relaxed_in": "r²SCAN+U (U = 2.5 eV on Fe)", "starting_structure": "a measured one from the Crystallography Open Database"}, "values": {"electronic_permittivity": 2.51, "refractive_index": 1.58, "principal_refractive_indices": [1.576, 1.583, 1.589], "birefringence": 0.013, "reflectance_below_the_gap": 0.051, "electronic_polarisability_Å3_per_formula_unit": 16.3, "electronic_permittivity_tensor": [[2.51, 0, 0.02], [0, 2.5, 0.01], [0.02, 0.01, 2.51]], "born_charges_e": [{"site": "Fe1", "mean": 2.55, "tensor": [[2.73, -0.05, 0.07], [-0.03, 2.34, 0.19], [-0.42, -0.18, 2.59]]}, {"site": "Fe2", "mean": 2.56, "tensor": [[2.35, 0.01, 0.26], [-0.06, 2.71, -0.06], [-0.16, -0.4, 2.61]]}, {"site": "P1", "mean": 3.64, "tensor": [[3.62, -0.07, -0.28], [0.1, 3.72, -0.43], [0.67, 0.02, 3.58]]}, {"site": "P2", "mean": 3.76, "tensor": [[3.73, -0.29, 0.28], [0.01, 3.9, 0.52], [0.06, -0.45, 3.65]]}, {"site": "P3", "mean": 3.72, "tensor": [[3.67, 0.08, -0.32], [0.01, 3.7, -0.33], [0, 0.64, 3.79]]}, {"site": "P4", "mean": 3.7, "tensor": [[3.99, -0.24, 0.35], [0.23, 3.54, -0.31], [-0.28, 0.75, 3.57]]}, {"site": "P5", "mean": 3.82, "tensor": [[3.88, 0.48, 0.09], [-0.6, 3.72, 0.22], [-0.1, 0.06, 3.87]]}, {"site": "P6", "mean": 3.63, "tensor": [[3.63, -0.62, 0], [0.52, 3.45, -0.1], [0.04, -0.29, 3.81]]}, {"site": "P7", "mean": 3.79, "tensor": [[3.65, -0.15, -0.49], [0.01, 4.05, -0.27], [0.73, 0.2, 3.68]]}, {"site": "P8", "mean": 3.63, "tensor": [[3.61, 0.53, -0.24], [-0.52, 3.66, 0.29], [0.05, 0.07, 3.63]]}, {"site": "O1", "mean": -1.37, "tensor": [[-2.08, -0.04, 0.31], [-0.06, -0.99, -0.03], [0.3, 0.08, -1.04]]}, {"site": "O2", "mean": -1.45, "tensor": [[-1.72, -0.31, -0.58], [-0.28, -1.11, -0.16], [-0.51, -0.23, -1.52]]}, {"site": "O3", "mean": -1.52, "tensor": [[-1.62, 0.23, 0.62], [0.08, -1.09, -0.22], [0.4, -0.37, -1.84]]}, {"site": "O4", "mean": -1.72, "tensor": [[-0.99, 0.37, 0.2], [0.38, -2.61, -0.89], [0.2, -0.85, -1.56]]}, {"site": "O5", "mean": -1.69, "tensor": [[-2.69, 0.24, -0.79], [0.2, -0.88, 0.12], [-0.83, 0.01, -1.5]]}, {"site": "O6", "mean": -1.78, "tensor": [[-0.95, -0.14, 0.06], [-0.35, -2.76, 1.04], [0.1, 1.13, -1.61]]}, {"site": "O7", "mean": -1.79, "tensor": [[-2.34, -0.56, 1.28], [-0.24, -1.05, 0.29], [1.16, 0.37, -1.98]]}, {"site": "O8", "mean": -1.43, "tensor": [[-1.09, -0.27, -0.18], [-0.29, -1.71, -0.51], [-0.24, -0.49, -1.47]]}, {"site": "O9", "mean": -1.37, "tensor": [[-1.04, 0.07, -0.06], [0.23, -2.01, 0.27], [-0.05, 0.3, -1.07]]}, {"site": "O10", "mean": -1.53, "tensor": [[-1.11, 0.08, -0.3], [0.22, -1.63, 0.67], [-0.37, 0.42, -1.87]]}, {"site": "O11", "mean": -1.32, "tensor": [[-0.99, -0.03, 0], [-0.15, -1.78, 0.47], [0.12, 0.25, -1.19]]}, {"site": "O12", "mean": -1.77, "tensor": [[-2.59, 0.28, -0.93], [0.15, -0.98, 0.09], [-1.33, 0.17, -1.75]]}, {"site": "O13", "mean": -1.8, "tensor": [[-0.97, 0.1, 0.08], [0.22, -2.58, -0.98], [0.24, -1.4, -1.84]]}, {"site": "O14", "mean": -1.42, "tensor": [[-1.12, -0.16, -0.24], [-0.29, -1.48, -0.58], [-0.17, -0.5, -1.66]]}, {"site": "O15", "mean": -1.53, "tensor": [[-1.23, 0.15, -0.26], [0.46, -1.76, 0.63], [-0.37, 0.63, -1.61]]}, {"site": "O16", "mean": -1.72, "tensor": [[-2.46, -0.4, 0.98], [-0.21, -1.11, 0.23], [1.01, 0.28, -1.58]]}, {"site": "O17", "mean": -1.52, "tensor": [[-1.7, 0.35, 0.61], [0.09, -1.14, -0.3], [0.54, -0.31, -1.73]]}, {"site": "O18", "mean": -1.44, "tensor": [[-1.64, -0.24, -0.57], [-0.19, -1.06, -0.24], [-0.57, -0.13, -1.62]]}, {"site": "O19", "mean": -1.75, "tensor": [[-2.56, 0.55, -1.02], [0.51, -1.15, 0.24], [-0.98, 0.28, -1.53]]}, {"site": "O20", "mean": -1.77, "tensor": [[-1.07, 0.3, 0.29], [0.34, -2.77, -1.06], [0.15, -1.07, -1.49]]}, {"site": "O21", "mean": -1.76, "tensor": [[-1.1, -0.26, 0.34], [-0.54, -2.11, 1.28], [0.37, 1.09, -2.08]]}, {"site": "O22", "mean": -1.36, "tensor": [[-1.81, 0.04, 0.44], [0.05, -1.04, -0.07], [0.26, -0.08, -1.23]]}]}, "ground_state": {"method": "r²SCAN+U", "program": "dft", "energy_above_hull_meV_per_atom": 0, "magnetic_order": "ferrimagnetic", "kind_of_order_is_decided_in_this_method": false}, "notes_on_the_results": {"notes": ["The remaining notes are on the crystal's structure and ground state.", "The magnetic order is undecided, since the lowest states are too close to rank with confidence. Its opposed Fe moments are equal, as in an antiferromagnet, and it counts as ferrimagnetic only because no symmetry relates their sites."]}, "run_times": {"this_property": ["HSE06 single point (64 atoms, 8 k-points, spin-polarised): 65 min on 16 vCPUs (AMD EPYC).", "HSE06 DFPT permittivity and Born charges with their ground state (64 atoms, 8 k-points, spin-polarised): 3.7 h on 32 vCPUs (AMD EPYC).", "Together these used 135 vCPU-hours."]}}